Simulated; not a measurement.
{"formula": "La3Zn3SbSi2O14", "space_group": "P321", "property": "Bader charges", "method": {"name": "r²SCAN, with Bader's analysis of the density", "program": "our DFT code", "known_error": "In our tests on over 100 crystals, our DFT code's and VASP's mean charges of an element differed by 0.01 e in the median, and by about 0.3 e at most, in perchlorates, where our DFT code's match a calculation with all the electrons."}, "notes": ["Sites are numbered by element in the order of the structure's list, and are given only where an element's atoms differ by 0.05 e or more.", "A Bader charge is not an oxidation state: in a salt it's usually smaller, and in an alloy it also counts how the atoms share the space.", "Our own script averages the atoms' charges, and gives any maximum of the density on a bond between two like atoms of a non-metal or metalloid to those atoms.", "The values leave out spin–orbit coupling.", "The remaining notes are on the crystal's structure and ground state.", "The gap in r²SCAN is typically 20 to 30% too narrow, by our tests."], "structure": {"cell": {"a": 8.27, "c": 5.162}, "sites": [["La", "3e", 0.4244, 0, 0], ["Zn", "3f", 0.7575, 0, 0.5], ["Sb", "1a", 0, 0, 0], ["Si", "2d", "1/3", "2/3", 0.5578], ["O", "2d", "1/3", "2/3", 0.243], ["O", "6g", 0.0876, 0.2271, 0.2176], ["O", "6g", 0.1618, 0.682, 0.691]], "relaxed_in": "r²SCAN", "starting_structure": "a calculated one from the Open Quantum Materials Database"}, "values": {"mean_charges_e": {"La": 2.24, "Zn": 1.35, "Sb": 3.06, "Si": 3.29, "O": -1.46}, "charges_of_unlike_sites_e": {"O1": -1.61, "O2": -1.31, "O3": -1.56}, "mean_basin_volumes_Å3": {"La": 19.3, "Zn": 9.7, "Sb": 8.9, "Si": 2.9, "O": 14.6}}, "ground_state": {"method": "r²SCAN", "program": "our DFT code", "energy_above_hull_meV_per_atom": 2, "magnetic_order": "none"}, "run_times": {"this_property": ["Our DFT code, r²SCAN single point with Bader charges (23 atoms, 175 k-points): 46 s on 4 vCPUs (AMD EPYC)."]}}